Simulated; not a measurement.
{"formula": "Tl2TeI6", "space_group": "P2_1/c", "property": "Bader charges", "method": {"name": "r²SCAN+rVV10, with Bader's analysis of the density", "program": "our DFT code", "known_error": "In our tests on over 100 crystals, our DFT code's and VASP's mean charges of an element differed by 0.01 e in the median, and by about 0.3 e at most, in perchlorates, where our DFT code's match a calculation with all the electrons."}, "notes": ["A Bader charge is not an oxidation state: in a salt it's usually smaller, and in an alloy it also counts how the atoms share the space.", "Our own script averages the atoms' charges, and gives any maximum of the density on a bond between two like atoms of a non-metal or metalloid to those atoms.", "The values leave out spin–orbit coupling.", "The remaining notes are on the crystal's structure and ground state.", "Without spin–orbit coupling, the gap in r²SCAN+rVV10 of a halide of Tl or Pb is typically about 10% too narrow.", "With spin–orbit coupling a gap in r²SCAN+rVV10 is usually too narrow, so it needn't be nearer the real one than the gap without."], "caution": "The crystal's structure or ground state is in some doubt; see the notes after the results.", "structure": {"cell": {"a": 7.682, "b": 8.34, "c": 13.541, "beta": 123.75}, "sites": [["Tl", "4e", 0.2903, 0.096, 0.753], ["Te", "2a", 0, 0, 0], ["I", "4e", 0.1619, 0.0061, 0.2553], ["I", "4e", 0.2266, 0.6947, 0.0394], ["I", "4e", 0.3616, 0.1917, 0.0443]], "relaxed_in": "r²SCAN+rVV10", "starting_structure": "a measured one from the Crystallography Open Database"}, "values": {"mean_charges_e": {"Tl": 0.63, "Te": 0.89, "I": -0.36}, "mean_basin_volumes_Å3": {"Tl": 32.1, "Te": 23.1, "I": 45.6}}, "ground_state": {"method": "r²SCAN+rVV10", "program": "our DFT code", "energy_above_hull_meV_per_atom": 0, "magnetic_order": "none"}, "notes_on_the_results": {"notes": ["The remaining notes are on the crystal's structure and ground state.", "Only estimates put some other structures of this formula higher, so one may still be lower. They rest partly on a stored DFT result in our DFT code's r²SCAN+rVV10, and partly on a structure that a learned potential relaxed, and DFT didn't.", "The ground state's band edges weren't searched for again with spin–orbit coupling, so its gap with that may be too wide."]}, "run_times": {"this_property": ["Our DFT code, r²SCAN+rVV10 single point with Bader charges (18 atoms, 60 k-points): 26 s on 16 vCPUs (AMD EPYC)."]}}